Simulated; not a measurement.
{"formula": "BaAgGa2Si", "space_group": "Imm2", "property": "orbital make-up of the electronic states", "method": {"name": "r²SCAN, with Löwdin's projections of the states", "program": "our DFT code", "known_error": "In our tests on 61 crystals, our DFT code and VASP agreed within 0.05 eV on a centre and 1 point on a share nine times in ten, but another choice of orbitals often changes a share by 10 to 60% of itself, and typically moves a centre by 0.1 eV, or by 0.3 for an early metal's d and 0.7 for a metal's p."}, "notes": ["Our DFT code projects the states on free atoms' orbitals, made orthogonal by Löwdin's method, and our own script averages over energy, so counts and shares are approximate.", "A shell's centre is the mean energy of the middle 80% of its filled states, over all its element's atoms, and its marks are the means around their 10% and 90% points. Its count includes its share of the bonds, so a formally empty shell has one too.", "Energies are from the Fermi level, and states are counted down to −12 eV, or −17 for Ba 5p, Ga 4s, Ga 4p and Si 3p. A shell may have gaps between its marks, so its centre is a mean and needn't be a level. Weight in a distant band can pull a mark far out, and the centre too.", "Densities of states are of both spins, and are converged to about 5%, except beside narrow peaks and in dips. Those at the Fermi level are averaged over about 0.1 eV, so beside a steep edge they take in its tail.", "The rest of the states lies in shells that aren't named, such as most elements' outer s, or in no orbital, as between the atoms. Most metals' empty p shells aren't projected on, so their neighbours' counts and shares take in part of that weight.", "The empty d shell of Ba is projected on for the shares, and not for the counts.", "The d shell of Ba is wide enough to take in part of the neighbours' states, so its weight at the Fermi level can be too high.", "These states are calculated without spin–orbit coupling, which would split Ba 5p."], "values": {"filled_shells": {"Ba 5p": {"electrons_per_atom": 5.9, "centre_eV": -13.44, "lower_mark_eV": -13.6, "upper_mark_eV": -12.0}, "Ag 4d": {"electrons_per_atom": 9.8, "centre_eV": -5.15, "lower_mark_eV": -6.0, "upper_mark_eV": -4.0}, "Ga 4s": {"electrons_per_atom": 1.2, "centre_eV": -6.46, "lower_mark_eV": -9.3, "upper_mark_eV": -2.2}, "Ga 4p": {"electrons_per_atom": 2.4, "centre_eV": -3.17, "lower_mark_eV": -8.8, "upper_mark_eV": -0.6}, "Si 3p": {"electrons_per_atom": 3.2, "centre_eV": -2.85, "lower_mark_eV": -6.8, "upper_mark_eV": -0.7}}, "states_at_the_fermi_level_per_eV_per_atom": 0.29, "mean_states_per_eV_per_atom_in_ranges_from_the_fermi_level": {"−1.5 to 0 eV": 0.4, "−0.3 to 0 eV": 0.34, "0 to 0.3 eV": 0.25, "0 to 1.5 eV": 0.31}, "shares_at_the_fermi_level_percent": {"Ga 4p": 38, "Ba 5d": 22, "Si 3p": 19, "Ga 4s": 6, "Ag 4d": 4, "the rest": 10}, "states_at_the_fermi_level_per_eV_per_atom_of_its_element": {"Ba 5d": 0.32, "Ag 4d": 0.063, "Ga 4s": 0.044, "Ga 4p": 0.28, "Si 3p": 0.28}}, "structure": {"cell": {"a": 4.446, "b": 4.581, "c": 10.82}, "sites": [["Ba", "2a", 0, 0, 0], ["Ag", "2b", 0, 0.5, 0.2544], ["Ga", "2a", 0, 0, 0.6159], ["Ga", "2b", 0, 0.5, 0.7475], ["Si", "2a", 0, 0, 0.3794]], "relaxed_in": "r²SCAN", "starting_structure": "a calculated one from the Alexandria database"}, "ground_state": {"method": "r²SCAN", "program": "our DFT code", "energy_above_hull_meV_per_atom": 45, "magnetic_order": "none"}, "notes_on_the_results": {"notes": ["Within 1.5 eV of the Fermi level the density of states, per eV and atom and averaged over about 0.1 eV, is highest (0.62) at −0.85 eV. It stays above half of that from −1.03 to −0.08 eV. Within 1.5 eV of the Fermi level it is lowest (0.19) at +0.85 eV."]}, "run_times": {"this_property": ["Our DFT code, r²SCAN single point with density of states, 2 runs (5 atoms, 9×9×9 k-mesh, 16×16×16 k-mesh for the density of states): 22 to 33 s each on 16 vCPUs (AMD EPYC).", "Of these, the runs added for the analysis of the shells (methods run: r²SCAN) used 5.9 vCPU-minutes.", "Of these, the runs added for the analysis of the Fermi level (methods run: r²SCAN) used 8.8 vCPU-minutes.", "A calculation may also rest on runs that weren't added for it."]}}